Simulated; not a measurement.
{"formula": "AgBSe2", "space_group": "Cm", "property": "band gap", "method": {"name": "HSE06, without phonons or spin–orbit coupling, but for the values that name the coupling", "program": "dft", "known_error": "In our tests on 80 compounds of Cu or Ag, HSE06 missed the measured gap by 0.35 eV on average, and was usually too narrow."}, "caution": "The crystal's structure or ground state is in some doubt; see the notes after the results.", "values": {"band_gap_eV": 1.87, "gap_type": "direct", "valence_top_at": "Γ", "conduction_bottom_at": "Γ", "least_direct_gap_eV": 1.87, "band_gap_with_spin_orbit_eV": 1.87}, "structure": {"cell": {"a": 8.932, "b": 10.663, "c": 4.495, "beta": 119.1}, "sites": [["Ag", "4b", 0, 0.2708, 0], ["B", "4b", 0.1223, 0.112, 0.7381], ["Se", "2a", 0.2894, 0, 0.1037], ["Se", "2a", 0.9365, 0, 0.4234], ["Se", "4b", 0.1708, 0.2839, 0.6652]], "relaxed_in": "r²SCAN+rVV10", "starting_structure": "a calculated one from the Alexandria database"}, "ground_state": {"method": "r²SCAN+rVV10", "program": "dft", "energy_above_hull_meV_per_atom": 122, "band_gap_eV": 1.23, "magnetic_order": "none"}, "notes_on_the_results": {"notes": ["Spin–orbit coupling doesn't change the gap in r²SCAN on this structure, and so is taken not to change HSE06's.", "The remaining notes are on the crystal's structure and ground state.", "Another structure of this formula, one built by analogy with a form of CuBSe₂, in space group I-42d, lies 76 meV per atom below the crystal."]}, "run_times": {"this_property": ["HSE06 single point with band energies (8 atoms, 90 k-points, bands at 2 k-points): 24 s on 16 vCPUs (AMD EPYC).", "r²SCAN single point, 2 runs (8 atoms): 8 s (45 k-points) and 20 s (216 k-points) on 4 vCPUs (AMD EPYC).", "r²SCAN single point with band energies, 2 runs (8 atoms, 45 k-points): 9 s (bands at 5 k-points) and 23 s (bands at 104 k-points) on 4 vCPUs (AMD EPYC).", "r²SCAN+SOC single point with band energies (8 atoms, 45 k-points, with a search for the band edges over many further k-points): 31 s on 16 vCPUs (AMD EPYC).", "Together these used 19 vCPU-minutes.", "Of these, the runs added for a study of the band edges with spin–orbit coupling (methods run: r²SCAN, r²SCAN+SOC) used 12 vCPU-minutes.", "A calculation may also rest on runs that weren't added for it."]}}